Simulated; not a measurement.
{"formula": "Pd5Cu4Al", "space_group": "P4/mmm", "property": "optical response and colour of a metal", "method": {"name": "r²SCAN", "program": "dft", "known_error": "In our tests on 21 metals, its reflectance near 633 nm missed the measured one by 4 percentage points in the median, but by 19 to 28 in copper, TiN and AuAl₂, and in an earlier test by 38 in VN."}, "notes": ["The spectrum is that of independent particles, without local fields or spin–orbit coupling. The free electrons' damping isn't calculated, but taken as 0.1 eV. The transitions between bands are smeared by 0.1 eV, and their lifetimes, which would smooth peaks and dips, are left out.", "A reflectance is a flat surface's at normal incidence, and the colour is that of its mirror reflection in daylight. They and ε are means over polarisations. The film is free-standing and has that mean ε, and the sunlight is AM1.5G. The sphere is far smaller than the wavelength, and a value for a range is a mean over photon energy.", "r²SCAN puts the filled d bands of Cu too high, so any transitions from them begin too low, in a true metal by some tenths of an eV.", "The lowest plasmon is taken as the first energy at which ε₁ rises through zero with an ε₂ under 2, or under 5 if that zero is sharp."], "structure": {"cell": {"a": 3.014, "c": 14.69}, "sites": [["Pd", "1a", 0, 0, 0], ["Pd", "2g", 0, 0, 0.1994], ["Pd", "2g", 0, 0, 0.4011], ["Cu", "2h", 0.5, 0.5, 0.0991], ["Cu", "2h", 0.5, 0.5, 0.2961], ["Al", "1d", 0.5, 0.5, 0.5]], "relaxed_in": "r²SCAN", "starting_structure": "a calculated one from the Alexandria database"}, "values": {"unscreened_plasma_energy_of_free_electrons_eV": 5.12, "least_unscreened_plasma_energy_over_polarisations_eV": 4.99, "polarisation_of_plasmon_and_onset": "none, as they are those of the mean ε", "lowest_plasmon_eV": null, "interband_onset_eV": null, "reflectance_percent": {"450 nm": 56, "550 nm": 61, "633 nm": 65, "650 nm": 66}, "permittivity_at_633_nm": {"ε1": -10, "ε2": 17}, "interband_ε2": {"0.5 eV": 58, "0.75 eV": 40, "1 eV": 32, "1.25 eV": 34, "1.5 eV": 33, "2 eV": 17, "3 eV": 9.2, "5 eV": 4.8}, "plasmonic_quality_−ε1/ε2_at_633_nm": 0.58, "colour_CIELAB": {"L*": 83, "a*": 1, "b*": 5, "C*": 6}, "sunlight_absorbed_by_an_opaque_piece_percent": 35, "daylight_through_a_10_nm_film_percent": 28, "width_of_hyperbolic_range_eV": 0.0, "absorption_of_a_small_sphere_in_water_um2_per_um3": {"400 to 700 nm": 21, "700 to 1350 nm": 4.2}, "mean_interband_ε2_from_800_to_2500_nm": 38}, "ground_state": {"method": "r²SCAN", "program": "dft", "energy_above_hull_meV_per_atom": 33, "magnetic_order": "none"}, "notes_on_the_results": {"notes": ["The free electrons' plasma energy is 5.12 eV (5.2 across c and 5.0 along c). The mean ε₁ first rises through zero at 5.01 eV, but with an ε₂ of 4.8 that is too damped to count as a plasmon. With such a loss a zero counts only if its width is under a fifth of its energy, and this one's width is more than that energy. The mean ε has no plasmon up to 24 eV.", "The mean ε₂ of the transitions between bands is already over 1 at 0.3 eV, the lowest energy that is looked at, so no onset is given.", "At 633 nm, depending on the polarisation, it reflects 66% across c and 63% along c, a contrast of 3 points.", "The absorption of a small sphere of it in water has no strong, clear peak between 0.5 and 5 eV, but rises to 72 μm² per μm³ by 5 eV. The sphere's plasmon needs ε₁ near −3.5 and a small ε₂.", "From 6.52 eV to 6.83 eV, ε₁ is negative for one polarisation and positive for another, and that is the widest of several such stretches. But to count as hyperbolic it has to be larger in size than ε₂ in both, and no such range is 0.05 eV wide. Within that stretch it comes nearest at 6.69 eV, where ε is 0.15 + 3.6i across c and −0.16 + 3.5i along c."]}, "run_times": {"this_property": ["r²SCAN single point with independent-particle optics (10 atoms, 400 k-points, 154 bands, k·p interpolation between the k-points): 1.8 min on 4 vCPUs (AMD EPYC)."]}}